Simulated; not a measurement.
{"material": "amorphous SiO₂/largely crystalline HfO₂ with an oxide layer of 75% Be and 25% Ta", "family": "dipole layers between amorphous silica and largely crystalline hafnia", "design": {"dopant": "Be", "codopant": "Ta", "share": 25}, "added_cations_1e14_per_cm2": {"Be": 5.44, "Ta": 1.81}, "method": "Learned potentials made this structure. NEP89 quenched the two films, and PET-MAD relaxed them, and then, with every mass set to 25 u, melted the middle of the stack at 5000 K, held it at 3200 K for 4.5 ps, cooled it to 1400 K in 9 ps and then to 100 K, and relaxed it. r²SCAN at 500 eV (PAW, Γ point, dipole correction) then relaxed it for up to 12 steps, towards 0.12 eV/Å. Atoms tagged 0 stayed where the potentials put them, and those tagged 2 moved as one body. The undoped stacks' and crystalline oxides' values were calculated beforehand in the DFT code, with the same PAW files. A threshold shift is the vacuum step of a blank, which is the same stack with a layer of HfO₂, less this stack's.", "check_against_measurements": "This method missed its check: for six elements, differences between mean shifts were 0.32 V off, where 0.25 was allowed and predicting no change gives 0.44. That supports a large change's direction, and not its size. The other quantities are unchecked. No measured shift was compared for Be.", "limits": "There is no silicon channel, gate metal or fixed charge, and the layer was put at the interface by hand. The potentials have no explicit long-range electrostatics. PET-MAD's energies favour large dipoles more than r²SCAN's do, so it probably exaggerates differences between layers. The slab's free faces can set its gap. The melt's height is fixed by an assumed volume for each oxide, which the added thickness mostly repeats.", "note": "This is one small glass. Its step scatters from glass to glass by 0.6 to 1.2 V, depending on the layer, so only the mean of many is a prediction. A state's shares are as the DFT code divides it among the atoms, and another division would give other shares.", "zero_of_the_shifts": "The blank only adds HfO₂ to HfO₂, which should shift nothing, yet its vacuum step lies 0.26 ± 0.05 V from that of the stack with no layer, for an unknown cause. So the zero of these shifts is unsure by about that much, and those from the blank were mostly more negative than the measured ones.", "threshold_shift_of_all_cells_V": {"mean": 0.172, "standard_error": 0.075, "cells": 128, "mean_from_the_stack_with_no_layer": 0.437}, "r2SCAN": {"vacuum_step_hafnia_less_silica_eV": -1.694, "slab_gap_eV": 3.719, "highest_filled_state_shares": {"O": 0.95, "Si": 0.04, "Hf": 0.0, "Be": 0.02, "Ta": 0.0}, "lowest_empty_state_shares": {"O": 0.35, "Si": 0.01, "Hf": 0.12, "Be": 0.02, "Ta": 0.5}, "threshold_shift_V": 0.688, "largest_force_left_eV_per_angstrom": 0.197, "dopants": {"Be": {"effective_coordination_number": 3.25, "oxygen_bond_angstrom": 1.575, "share_of_its_oxygens_on_Si": 0.65, "share_of_its_oxygens_on_Hf": 0.53}, "Ta": {"effective_coordination_number": 4.5, "oxygen_bond_angstrom": 1.936, "share_of_its_oxygens_on_Si": 0.09, "share_of_its_oxygens_on_Hf": 0.82}}, "Si_O_Si_bridges": 41, "oxygens_on_one_Si": 15, "O_O_bonds": 0}, "structure_from_the_learned_potentials": {"cell_angstrom": [10.5, 10.5, 28.0], "elements": "O Si O Si O O O O O O Si O Si O O O O Si O Si O O O Si O O Si O O O O Si Si Si O O Si O Si O O O O O O O Si Si Si O Si O Si Si O Si O O O O Si O Si Si O O O O O O Si O O Hf O O Hf Hf Hf Hf O Hf O O Hf O Hf Hf Hf Hf O Hf O O O Hf O O Hf Hf O O O O O O O O O O O Hf Hf O O O O O Hf O Hf Hf O Hf Hf O O O Hf O O O O O O O Hf O O O O O O O Be Be O Be O O Be O Be O O O Ta O O Be O O Ta", "tags": "0111001110100100101001000110011000001110001100011101000001111011111110112112122221121222211112211221122221221212112122212112111222211211111212111111111111111111111", "positions_angstrom": [[3.092, 1.121, 7.593], [8.153, 9.5, 13.077], [5.352, 6.148, 9.69], [5.604, 7.654, 10.315], [2.183, 6.984, 5.802], [3.866, 6.94, 7.843], [1.677, 2.246, 9.55], [8.281, 5.822, 11.794], [4.596, 0.319, 10.667], [9.058, 6.115, 8.511], [3.398, 9.741, 10.638], [5.565, 9.463, 7.435], [1.804, 0.98, 8.559], [0.246, 6.38, 10.558], [3.583, 2.873, 5.779], [0.832, 9.074, 6.441], [8.758, 0.877, 9.813], [8.568, 6.41, 7.001], [2.28, 10.184, 9.509], [7.041, 9.083, 7.996], [3.903, 4.361, 8.076], [9.672, 8.135, 15.91], [1.005, 6.893, 8.114], [4.42, 4.039, 6.562], [9.868, 6.897, 6.111], [6.146, 7.466, 11.808], [5.13, 1.767, 11.105], [9.535, 0.22, 5.432], [8.294, 2.97, 8.062], [0.215, 10.341, 11.243], [4.134, 8.353, 10.311], [8.001, 0.454, 5.965], [0.483, 0.132, 6.167], [3.167, 1.306, 5.988], [6.786, 10.088, 5.227], [8.024, 4.979, 6.378], [1.722, 5.689, 11.23], [4.394, 10.178, 14.38], [7.716, 4.247, 11.928], [7.524, 7.674, 7.243], [7.779, 2.079, 5.787], [0.487, 0.898, 7.614], [6.713, 8.596, 9.508], [3.514, 5.34, 14.254], [7.997, 10.326, 7.494], [5.934, 3.531, 6.769], [3.774, 6.914, 6.198], [7.952, 2.298, 9.585], [2.306, 2.68, 11.008], [2.666, 9.693, 12.124], [7.532, 3.424, 6.71], [3.286, 8.036, 14.346], [3.947, 5.738, 8.949], [5.308, 9.598, 5.838], [4.627, 8.132, 5.486], [0.841, 7.464, 6.59], [4.285, 0.281, 5.42], [6.392, 2.049, 10.083], [5.44, 1.706, 12.738], [8.38, 9.339, 11.496], [9.436, 9.983, 10.431], [4.343, 5.45, 5.734], [10.24, 7.088, 9.14], [5.666, 0.618, 13.966], [8.321, 3.526, 10.61], [9.734, 8.639, 9.413], [1.661, 4.101, 11.384], [2.707, 5.823, 9.945], [9.224, 10.307, 13.921], [1.712, 0.873, 5.356], [2.579, 6.616, 13.911], [3.946, 2.854, 10.872], [3.785, 3.117, 20.766], [9.183, 6.608, 18.695], [10.141, 2.382, 15.306], [8.986, 8.364, 22.721], [4.721, 8.337, 15.898], [10.282, 3.112, 22.349], [2.371, 8.365, 21.248], [5.034, 3.113, 22.35], [6.506, 10.113, 20.958], [3.792, 10.08, 18.61], [3.025, 7.086, 16.701], [9.035, 6.612, 20.763], [9.648, 10.149, 18.604], [8.985, 1.366, 22.72], [10.282, 6.612, 22.348], [10.284, 10.112, 22.349], [7.619, 1.363, 21.245], [6.622, 4.51, 17.542], [2.708, 8.422, 19.158], [10.281, 0.44, 15.442], [1.477, 9.852, 14.636], [9.034, 10.112, 20.763], [3.736, 8.366, 22.724], [5.438, 5.1, 14.066], [8.139, 7.874, 13.542], [3.736, 4.869, 22.725], [2.37, 4.866, 21.249], [3.564, 6.62, 18.566], [0.041, 1.45, 18.843], [0.927, 4.863, 22.771], [3.736, 1.366, 22.723], [8.986, 4.864, 22.721], [1.257, 6.615, 20.96], [2.437, 6.666, 12.306], [9.036, 3.113, 20.762], [6.179, 8.362, 22.769], [7.923, 1.373, 19.104], [6.508, 3.112, 20.96], [8.155, 3.07, 17.067], [5.034, 10.112, 22.35], [8.678, 3.674, 15.067], [0.645, 10.059, 17.095], [6.178, 1.362, 22.771], [8.31, 3.431, 13.185], [1.257, 3.113, 20.961], [1.257, 10.115, 20.961], [7.62, 4.863, 21.245], [5.58, 2.699, 17.918], [2.369, 1.364, 21.249], [9.435, 3.048, 18.758], [2.91, 3.186, 16.88], [7.619, 8.363, 21.246], [1.525, 8.508, 16.133], [2.605, 4.831, 19.128], [3.081, 1.41, 19.002], [3.785, 10.114, 20.765], [5.033, 6.612, 22.349], [6.506, 6.612, 20.958], [3.786, 6.616, 20.765], [6.579, 4.224, 15.432], [7.74, 8.402, 19.018], [0.928, 8.363, 22.773], [0.225, 5.518, 12.787], [10.351, 8.161, 18.618], [6.9, 1.203, 17.274], [6.164, 4.525, 12.312], [3.3, 9.589, 16.726], [0.928, 1.362, 22.773], [10.187, 4.89, 18.433], [6.178, 4.862, 22.771], [4.836, 5.074, 18.102], [7.714, 4.771, 19.175], [1.45, 0.248, 11.951], [6.501, 8.72, 18.087], [8.71, 0.251, 16.852], [2.981, 9.597, 13.74], [1.19, 6.747, 14.787], [6.691, 10.041, 13.338], [7.475, 7.086, 12.296], [5.942, 6.828, 14.854], [10.492, 5.972, 14.186], [7.8, 6.261, 17.087], [9.15, 5.622, 14.932], [6.829, 8.707, 16.287], [3.672, 3.27, 18.421], [5.133, 7.867, 17.957], [5.754, 10.272, 18.122], [9.802, 5.904, 11.736], [6.316, 1.27, 15.313], [1.941, 1.648, 12.153], [8.053, 7.409, 15.546]]}, "structure_after_r2SCAN": {"cell_angstrom": [10.5, 10.5, 28.0], "elements": "O Si O Si O O O O O O Si O Si O O O O Si O Si O O O Si O O Si O O O O Si Si Si O O Si O Si O O O O O O O Si Si Si O Si O Si Si O Si O O O O Si O Si Si O O O O O O Si O O Hf O O Hf Hf Hf Hf O Hf O O Hf O Hf Hf Hf Hf O Hf O O O Hf O O Hf Hf O O O O O O O O O O O Hf Hf O O O O O Hf O Hf Hf O Hf Hf O O O Hf O O O O O O O Hf O O O O O O O Be Be O Be O O Be O Be O O O Ta O O Be O O Ta", "tags": "0111001110100100101001000110011000001110001100011101000001111011111110112112122221121222211112211221122221221212112122212112111222211211111212111111111111111111111", "positions_angstrom": [[3.092, 1.121, 7.593], [8.33, 9.655, 12.92], [5.368, 6.124, 9.682], [5.638, 7.623, 10.306], [2.183, 6.984, 5.802], [3.866, 6.94, 7.843], [1.663, 2.242, 9.548], [8.406, 5.908, 11.756], [4.68, 0.33, 10.57], [9.058, 6.115, 8.511], [3.479, 9.755, 10.57], [5.565, 9.463, 7.435], [1.804, 0.98, 8.559], [0.3, 6.46, 10.531], [3.583, 2.873, 5.779], [0.832, 9.074, 6.441], [8.881, 0.947, 9.755], [8.568, 6.41, 7.001], [2.332, 10.181, 9.472], [7.041, 9.083, 7.996], [3.903, 4.361, 8.076], [9.912, 8.469, 15.598], [1.005, 6.893, 8.114], [4.42, 4.039, 6.562], [9.868, 6.897, 6.111], [6.209, 7.425, 11.801], [5.182, 1.794, 11.0], [9.535, 0.22, 5.432], [8.294, 2.97, 8.062], [0.31, 10.271, 11.141], [4.188, 8.347, 10.287], [8.001, 0.454, 5.965], [0.483, 0.132, 6.167], [3.167, 1.306, 5.988], [6.786, 10.088, 5.227], [8.024, 4.979, 6.378], [1.767, 5.713, 11.286], [4.584, 10.331, 14.297], [7.85, 4.319, 11.831], [7.524, 7.674, 7.243], [7.779, 2.079, 5.787], [0.487, 0.898, 7.614], [6.736, 8.569, 9.501], [3.808, 5.463, 14.25], [7.997, 10.326, 7.494], [5.934, 3.531, 6.769], [3.774, 6.914, 6.198], [8.017, 2.326, 9.556], [2.319, 2.689, 10.991], [2.773, 9.737, 12.06], [7.532, 3.424, 6.71], [3.677, 8.134, 14.124], [3.947, 5.738, 8.949], [5.308, 9.598, 5.838], [4.627, 8.132, 5.486], [0.841, 7.464, 6.59], [4.285, 0.281, 5.42], [6.46, 2.08, 10.016], [5.565, 1.77, 12.605], [8.401, 9.443, 11.337], [9.522, 10.019, 10.306], [4.343, 5.45, 5.734], [10.245, 7.1, 9.114], [5.847, 0.754, 13.848], [8.413, 3.583, 10.522], [9.749, 8.666, 9.301], [1.697, 4.108, 11.395], [2.71, 5.811, 9.942], [9.433, 10.514, 13.661], [1.712, 0.873, 5.356], [2.883, 6.736, 13.86], [3.958, 2.84, 10.805], [4.282, 3.344, 20.538], [9.65, 6.757, 18.435], [10.493, 2.519, 15.05], [9.483, 8.59, 22.493], [4.99, 8.574, 15.683], [10.779, 3.339, 22.121], [2.868, 8.592, 21.02], [5.531, 3.34, 22.122], [7.003, 10.34, 20.73], [4.21, 10.29, 18.4], [3.378, 7.297, 16.545], [9.532, 6.839, 20.535], [9.976, 10.445, 18.344], [9.482, 1.592, 22.492], [10.779, 6.839, 22.12], [10.781, 10.339, 22.122], [8.116, 1.59, 21.017], [7.039, 4.746, 17.327], [3.107, 8.642, 18.96], [10.604, 0.559, 15.159], [1.727, 9.876, 14.544], [9.531, 10.338, 20.535], [4.234, 8.593, 22.496], [5.711, 5.3, 13.949], [8.371, 8.022, 13.354], [4.233, 5.096, 22.497], [2.867, 5.093, 21.021], [4.01, 6.85, 18.369], [0.428, 1.683, 18.654], [1.424, 5.09, 22.543], [4.233, 1.593, 22.495], [9.483, 5.091, 22.493], [1.754, 6.842, 20.732], [2.66, 6.661, 12.267], [9.533, 3.34, 20.534], [6.676, 8.589, 22.541], [8.366, 1.562, 18.869], [7.005, 3.339, 20.732], [8.545, 3.276, 16.843], [5.531, 10.339, 22.122], [9.065, 3.85, 14.871], [0.951, 10.386, 16.921], [6.675, 1.589, 22.543], [8.547, 3.54, 13.054], [1.754, 3.34, 20.733], [1.754, 10.342, 20.733], [8.118, 5.09, 21.017], [6.021, 2.948, 17.762], [2.866, 1.591, 21.021], [9.842, 3.273, 18.518], [3.412, 3.379, 16.623], [8.116, 8.59, 21.018], [1.713, 8.617, 16.244], [3.051, 5.045, 18.907], [3.509, 1.641, 18.794], [4.282, 10.341, 20.537], [5.53, 6.839, 22.121], [7.003, 6.839, 20.73], [4.283, 6.843, 20.537], [6.943, 4.445, 15.258], [8.268, 8.708, 18.746], [1.425, 8.59, 22.545], [0.442, 5.691, 12.704], [10.948, 8.172, 17.988], [7.256, 1.44, 17.034], [6.304, 4.538, 12.221], [3.574, 9.773, 16.599], [1.425, 1.589, 22.545], [10.636, 5.08, 18.128], [6.675, 5.089, 22.543], [5.266, 5.32, 17.862], [8.2, 4.967, 18.951], [1.52, 0.229, 11.874], [6.926, 8.974, 17.834], [9.029, 0.483, 16.602], [3.142, 9.662, 13.659], [1.504, 6.906, 14.743], [6.866, 10.131, 13.291], [7.626, 7.223, 12.173], [6.264, 7.018, 14.744], [10.802, 6.194, 14.114], [8.181, 6.517, 16.941], [9.464, 5.826, 14.812], [7.142, 8.952, 16.093], [4.108, 3.491, 18.193], [5.526, 8.143, 17.81], [6.159, 10.519, 17.92], [9.911, 6.037, 11.724], [6.518, 1.466, 15.15], [1.944, 1.646, 12.126], [8.322, 7.637, 15.353]]}, "run_times": ["melt and quench of 2 cells with the learned potential PET-MAD, 64 runs (163 atoms): 3,108 to 7,064 s each on 4 vCPUs (AMD EPYC).", "r²SCAN relaxation, 128 runs (163 atoms): 104 to 1,560 s each on 16 vCPUs (AMD EPYC, Intel Xeon).", "HSE06 single point, 4 runs (163 atoms): 369 to 661 s each on 16 vCPUs (AMD EPYC, Intel Xeon)."]}